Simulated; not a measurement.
{"formula": "YAgTeS", "space_group": "R-3m", "property": "refractive index and optical absorption", "method": {"name": "r²SCAN+rVV10 by independent particles, moved to HSE06's gap, without excitons, local fields, phonons or spin–orbit coupling", "program": "dft", "known_error": "In our tests on 54 crystals with direct gaps over 1.2 eV, it missed the refractive index measured below the gap by 3% on average, while Abbe numbers were about a quarter too high, and absorption near the edge was often only half the measured."}, "notes": ["The onsets share the error of HSE06's gap. In our tests on 80 compounds of Cu or Ag, HSE06 missed the measured gap by 0.35 eV on average, and was usually too narrow.", "Coordinates of k are in the reciprocal axes of the conventional cell.", "The remaining notes are on the crystal's structure and ground state.", "r²SCAN+rVV10 puts Cu's and Ag's filled d levels too high, so such a compound's gap is typically 0.6 to 1.1 eV too narrow, and can close.", "With spin–orbit coupling a gap in r²SCAN+rVV10 is usually too narrow, so it needn't be nearer the real one than the gap without."], "caution": "Some of these results are doubtful; see the notes after them.", "values": {"refractive_index_at_long_wavelengths": 2.81, "electronic_permittivity": 7.92, "refractive_index_at_589_nm": 3.13, "refractive_index_at_589_nm_by_polarisation": {"across c": 3.11, "along c": 3.19}, "birefringence_at_long_wavelengths": 0.079, "birefringence_at_589_nm": 0.085, "abbe_number": null, "onset_of_direct_absorption_at_1_per_μm_eV": 2.73, "onset_above_band_gap_eV": 0.48, "onset_of_direct_absorption_at_10_per_μm_eV": 2.89, "direct_absorption_at_589_nm_per_μm": 0, "efficiency_of_an_ideal_solar_cell_0.5_μm_thick_by_direct_absorption_percent": 6.6}, "structure": {"cell": {"a": 4.49, "c": 34.896}, "sites": [["Ag", "6c", 0, 0, 0.1886], ["Y", "6c", 0, 0, 0.3836], ["Te", "6c", 0, 0, 0.1076], ["S", "6c", 0, 0, 0.3039]], "relaxed_in": "r²SCAN+rVV10", "starting_structure": "a calculated one from the Alexandria database"}, "ground_state": {"method": "r²SCAN+rVV10", "program": "dft", "energy_above_hull_meV_per_atom": 28, "magnetic_order": "none"}, "notes_on_the_results": {"notes": ["Every transition is moved up by 0.48 eV, which makes the least direct gap 2.73 eV, as in HSE06. The band gap in HSE06 is 2.25 eV, and without phonons nothing is absorbed between the two.", "The transition across r²SCAN+rVV10's least direct gap, at a point near k = (0, 0.08, 0.73), is allowed: its Kane energy 2|p|²/m is 1.13 eV, as a mean over polarisations (1.7 across c and 0.00 along c).", "The polarisations' onsets lie close together: their spread, from where one reaches 1 per μm to where all do, is 0.08 eV.", "Up to 10 eV, the mean ε₂, smoothed, has peaks of 10 at 3.7 eV, 12 at 4.7 eV and 12 at 5.2 eV.", "The mean index rises by 0.3761 from 656 to 486 nm, for an Abbe number of 5.7, which doesn't count, since the crystal absorbs at or near those wavelengths.", "Sunlight (AM1.5G) offers 9.8 mA/cm² above the band gap of 2.25 eV, of which a film 500 nm thick on a mirror, with no reflection at its front, absorbs 3.7 by direct transitions. With only the radiative loss of a perfect absorber with that gap, a film's efficiency would be 6.6%. With so indirect a gap a real film also absorbs with a phonon's help, as silicon does, and could be far more efficient.", "Spin–orbit coupling, which is left out, narrows the least direct gap by 0.21 eV, and may move the onsets by as much."]}, "run_times": {"this_property": ["HSE06 single point with band energies (8 atoms, 50 k-points, bands at 6 k-points): 23 s on 16 vCPUs (AMD EPYC).", "r²SCAN+rVV10 single point with independent-particle optics, 2 runs (8 atoms, 100 k-points): 16 s (1 k-point for the optics, 25 empty bands) and 1.9 min (48 empty bands) on 4 vCPUs (AMD EPYC).", "Together these used 15 vCPU-minutes."]}}